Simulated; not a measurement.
{"formula": "SrBi2Nb2O9", "space_group": "Cmc2_1", "property": "relaxed structure and ground state", "method": {"name": "SCAN", "program": "VASP 6.6.1", "in_general": "The crystal is relaxed with density functional theory in VASP, a plane-wave PAW code, using SCAN, a meta-GGA functional, with spin. DFT starts from a learned potential's guess (PET-MAD or PET-OMat) where that lies near the starting structure, and from the starting structure too where the guess goes far. A few collinear magnetic orders are tried wherever a moment survives, and the relaxation keeps the starting symmetry unless such an order lowers it. All this is at 0 K, for perfectly ordered crystals, without zero-point energy, spin–orbit coupling, a Hubbard U or long-range dispersion forces. VASP gives the energies, forces and stresses, and our own optimiser moves the atoms and the cell, with the stress corrected for the finite cutoff.", "caveats": ["Spin–orbit coupling, which is left out, may narrow this gap. In our tests on 266 insulators with bismuth, pooled over methods from PBE and r²SCAN to hybrids and G₀W₀, it took 0.45 eV off the gap in the median, and up to 1.7."]}, "values": {"volume_Å3_per_atom": 13.74, "density_g_per_cm3": 7.21, "formation_energy_eV_per_atom": -2.45, "band_gap_eV": 2.85, "least_direct_gap_eV": 2.85, "magnetic_order": "none"}, "structure": {"cell": {"a": 24.898, "b": 5.551, "c": 5.568}, "sites": [["Sr", "4a", 0, 0.2483, 0], ["Bi", "8b", 0.1997, 0.2209, 0.0708], ["Nb", "8b", 0.084, 0.2511, 0.494], ["O", "4a", 0, 0.2986, 0.4625], ["O", "8b", 0.0678, 0.0229, 0.7391], ["O", "8b", 0.0857, 0.4684, 0.1892], ["O", "8b", 0.1573, 0.1824, 0.4631], ["O", "8b", 0.2492, 0.4832, 0.2825]], "relaxed_in": "SCAN", "starting_structure": "a calculated one from the Materials Project", "before_relaxation": {"space_group": "Cmc2_1", "cell": {"a": 25.405, "b": 5.648, "c": 5.688}, "sites": [["Sr", "4a", 0, 0.2484, 0], ["Bi", "8b", 0.2003, 0.2138, 0.0822], ["Nb", "8b", 0.0827, 0.2513, 0.4919], ["O", "4a", 0, 0.3065, 0.4506], ["O", "8b", 0.0653, 0.0242, 0.7326], ["O", "8b", 0.0863, 0.471, 0.1856], ["O", "8b", 0.1551, 0.1689, 0.4544], ["O", "8b", 0.2493, 0.4784, 0.291]]}}, "notes_on_the_results": {"notes": ["Relaxed SrBi₂Nb₂O₉: space group Cmc2_1, 28 atoms in the primitive cell, 13.74 Å³ per atom, 7.21 g/cm³", "Neighbours: Sr has 12 O (8 at 2.52 to 2.67 and 4 at 3.01 to 3.17 Å) [distorted SrO₁₂ cuboctahedron]. Bi has 6 O at 2.18 to 2.61 Å. Nb has 6 O at 1.87 to 2.12 Å [NbO₆ octahedron, uneven bonds, angles 81 to 101°]. O1 has 2 Nb at 2.12 Å (163° apart) and 4 Sr (2 at 2.52 to 2.59 and 2 at 3.01 to 3.04 Å). O2 has 2 Nb at 1.91 and 2.12 Å (156° apart) and 2 Sr at 2.55 and 2.62 Å. O3 has 2 Nb at 1.90 and 2.08 Å (160° apart) and 2 Sr at 2.67 and 3.17 Å. O4 has 1 Nb at 1.87 Å and 2 Bi at 2.44 and 2.55 Å. O5 has 4 Bi at 2.18 to 2.61 Å. The shortest Sr–Nb distance is 3.46 Å, Bi–Bi 3.71 Å, Bi–Nb 3.72 Å, Sr–Sr 3.92 Å and Nb–Nb 3.92 Å.", "Formation energy: −2.450 eV per atom, from fcc Sr (space group Fm-3m, ferromagnetic in SCAN, unlike the real metal), rhombohedral Bi (space group R-3m), bcc Nb (space group Im-3m) and O₂ molecules.", "Magnetism: no moments survive from a start with parallel spins.", "Band gap (SCAN): 2.85 eV, direct, at the zone-boundary point k = (1, 0, 0). The conduction bands are as low at Γ, to within 0.01 eV. Spin–orbit coupling, which is left out, may narrow this gap. In our tests on 266 insulators with bismuth, pooled over methods from PBE and r²SCAN to hybrids and G₀W₀, it took 0.45 eV off the gap in the median, and up to 1.7. Here k is in the reciprocal axes of the conventional cell."]}, "run_times": {"this_calculation": ["The learned potential PET-MAD, first guess at the structure, which DFT may not use (28 atoms): 14 s on 4 vCPUs (AMD EPYC).", "VASP, SCAN single point (28 atoms, 20 k-points, spin-polarised, light settings): 50 min on 4 vCPUs (AMD EPYC).", "VASP, SCAN single point (28 atoms, 60 k-points): 14 min on 16 vCPUs (AMD EPYC).", "The learned potential PET-OMat, finite-difference Hessian to precondition DFT's relaxation (28 atoms): 15 s on 4 vCPUs (AMD EPYC).", "VASP, SCAN relaxation (28 atoms, 20 k-points, 10 steps): 36 min on 16 vCPUs (AMD EPYC).", "VASP, SCAN single point with band energies (28 atoms, 36 k-points, bands at 53 k-points): 19 min on 16 vCPUs (AMD EPYC).", "Together these used 22 vCPU-hours."]}}